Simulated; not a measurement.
{"subject": "Diffusion of one Ti adatom on monolayer 1T-PtSe₂", "series": ["Adatoms on monolayer 1T-PtSe₂, in which the adatom changes", "Ti adatoms on free-standing monolayers, in which the monolayer changes"], "substrate": "The cell has Pt₁₆Se₃₂ and one adatom, in 14.74 × 14.74 Å at 60°, and is 18.2 Å high. The sheet is free-standing, with no atom held, and its unstrained r²SCAN+rVV10 lattice constant is 3.684 Å. The clean slab was relaxed in each semilocal method, also from one random shake, which found nothing lower by over 0.02 eV.", "method": {"r²SCAN+rVV10": "Plane-wave PAW in the DFT code, with a cutoff of 570 eV (the middle of a smooth one), 2 × 2 k-points centred on Γ, Gaussian smearing of 0.01 eV extrapolated to zero, and a dipole correction. Spin is collinear, with a free moment. Each site and saddle is converged to 0.03 eV/Å on DFT's own forces, and each saddle's DFT curvature along its path is negative or nearly zero, unless a doubt says otherwise. Forces had an SCF tolerance of 1e-6 eV an atom, which is looser than the default. Each energy had the default, and the program's search for lower electronic states.", "rev-vdW-DF2": "Converged in the same way at its own lattice constant (+0.9%), with a cutoff of 420 eV. Its points began at r²SCAN+rVV10's, and it had no search of its own for other sites or paths.", "PBEsol": "Converged in the same way at its own lattice constant (+0.4%), with a cutoff of 420 eV. Its points began at r²SCAN+rVV10's, and it had no search of its own for other sites or paths.", "HSE06+D3(BJ)": "Single points on r²SCAN+rVV10's structures, at 420 eV, with the search for lower electronic states. D3 has its published weights, under which its coefficients can jump along a path, so the barriers are HSE06's without it. Only each route's highest saddle was repeated.", "search": "The learned potential PET-MAD-S v1.6.0 and then PET-OMat-S v1.0.0, corrected to this case's 16 r²SCAN+rVV10 points, proposed the structures. From 8 unlike places it found 1 site and traced 2 paths between sites. Exchange with the surface's atoms isn't covered. Every energy here is DFT's, but which sites a saddle joins, and the stability of each point in other directions, rest on that corrected potential.", "left_out": "The energies have no zero-point or thermal part, and no spin–orbit coupling. The cell is neutral, and the surface has no defects but those named."}, "known_errors": ["Against 87 measured barriers on flat faces, mostly of metals, r²SCAN+rVV10's median error is 26% (0.08 eV), more often too high than too low, which misses our mark of 20%. Between cases that share an adatom or a substrate and differ by over 0.1 eV, it has the right order in 169 of 186 pairs, with a mean error of 47% of the mean difference. The measurements have errors too, and those of different laboratories sometimes differ severalfold. Only 9 of them aren't on metals (Ge(001), Si(001), TiO2(110), graphene), and there the median error is 31% (0.09 eV), or 26% in PBEsol.", "Against 26 measured adsorption energies of metal atoms, nearly all on metals, r²SCAN+rVV10's median error is 26% (0.53 eV; always guessing the measured median gives 15%), and it binds too strongly in 21. That misses our mark of 10%.", "A harder search from other starts, begun on another potential, was made for 10 random cases of this sort. It changed 1 of 8 barriers by over 0.03 eV (+0.03 eV), and 1 more had a value in only one of the searches. Rearranged structures are only met by chance, and it met one over 0.1 eV below the usual search's lowest in none of those cases. In one its lowest site was 0.4 eV (15%) higher.", "In 5 random cases on sheets, a wider cell changed barriers by a mean of 0.01 eV (2% of their mean size) and at most 0.02 eV, and adsorption energies by a mean of 0.03 eV (1% of their mean size) and at most 0.08 eV. In 1 case the larger cell gave no barrier."], "meanings": "An adsorption energy is from the clean slab and the free atom, and is negative where the atom binds. A barrier for hopping is the highest saddle on the lowest route that was found from the adatom's lowest site to a copy of it, less that site's energy. A structure counts as rearranged, and not as a site, if an atom of the slab has left its place, or if the adatom lies over 2 Å below where it would touch the slab from above (by covalent radii).", "doubts": ["Some of these results are doubtful; see the notes after them."], "energies_eV": {"adsorption energy": {"r²SCAN+rVV10": -3.414, "rev-vdW-DF2": -3.865, "PBEsol": -4.073, "HSE06+D3(BJ)": -3.427}, "adsorption energy in the rearranged structure": {"r²SCAN+rVV10": -5.613}}, "not_found": ["r²SCAN+rVV10 has no barrier for hopping in the easiest direction, as the paths that were tried lead down into a rearranged structure."], "agreement_between_methods": ["The adsorption energy spans 0.659 eV among these 4 methods, or 18% of their mean size.", "They agree on the sign of each energy that more than one of them gives."], "sites_and_saddles_in_r²SCAN+rVV10": {"lowest site": {"nearest_neighbours_A": "1 Se at 2.45, 1 Pt at 2.49, 2 Se at 2.57", "height_over_the_clean_slab's_outermost_atom_A": 1.0, "most_displaced_atom_of_the_slab": "Se, by 0.77 Å", "adatom's_Bader_charge_e": 1.33, "adatom's_Hirshfeld_moment_muB": 1.48, "cell's_moment_muB": 2.0, "highest_filled_and_lowest_empty_level_at_the_sampled_k_points_from_the_vacuum_eV": {"r²SCAN+rVV10": [-4.47, -4.22], "HSE06+D3(BJ)": [-4.86, -3.99]}, "atoms_around_the_adatom_A": "Ti 0.00 0.00 0.00; Se 2.08 1.20 -0.51; Pt -0.43 -0.24 -2.44; Se -0.35 -2.35 -0.99; Se -2.21 0.88 -0.99; Se 1.57 -1.13 -3.52; Se -0.20 1.93 -3.52; Pt 3.44 -0.13 -2.17; Pt 1.61 3.05 -2.18"}, "rearranged structure": {"energy_over_the_lowest_site_eV": -2.199, "place": "beneath the surface", "nearest_neighbours_A": "1 Pt at 2.38, 2 Se at 2.45, 1 Se at 2.51, 1 Se at 2.64", "height_over_the_clean_slab's_outermost_atom_A": -0.99, "most_displaced_atom_of_the_slab": "Pt, by 1.91 Å, with its neighbours 2 Se at 2.38, 1 Ti at 2.38 Å", "adatom's_Bader_charge_e": 1.71, "adatom's_Hirshfeld_moment_muB": 0.0, "highest_filled_and_lowest_empty_level_at_the_sampled_k_points_from_the_vacuum_eV": {"r²SCAN+rVV10": [-5.44, -4.71]}, "atoms_around_the_adatom_A": "Ti 0.00 0.00 0.00; Pt 0.00 -0.99 -2.17; Se 2.02 0.67 1.21; Se -2.02 0.67 1.21; Se 0.00 1.84 -1.71; Se 0.00 -2.47 0.93; Pt 1.85 2.77 -0.23; Pt -1.85 2.77 -0.23; Se -2.27 -1.64 -1.97; Se 2.28 -1.65 -1.98; Pt -3.73 -0.41 -0.33; Pt 3.73 -0.41 -0.33; Se 0.00 3.85 1.09; Pt -1.87 -3.57 -0.38; Pt 1.87 -3.57 -0.38"}}, "clean_surface": {"band_edges_on_a_Γ_centred_3x3_mesh_from_the_vacuum_eV": {"r²SCAN+rVV10": [-5.95, -4.36], "HSE06+D3(BJ)": [-6.08, -4.12]}, "the_same_at_the_k_points_of_the_adatom's_runs,_which_can_miss_the_edges": {"r²SCAN+rVV10": [-5.95, -4.35], "HSE06+D3(BJ)": [-6.08, -4.12]}}, "free_atom": {"moment_muB": {"r²SCAN+rVV10": 4.0, "rev-vdW-DF2": 3.5, "PBEsol": 4.0, "HSE06+D3(BJ)": 2.0}, "note": "Each is that method's lowest state, while the real atom has 2 unpaired electrons (by ASE's table)."}, "notes_on_the_results": {"doubts": ["The search met a structure in which the atom has gone beneath the surface, or displaced or reacted with its atoms, and which is 2.20 eV lower in r²SCAN+rVV10. So any barriers are those of a metastable adatom, and the barrier to that structure, which wasn't calculated, may be lower.", "The methods give the adatom unlike spins at its lowest site, with 1.5 μB in r²SCAN+rVV10, 0.0 μB in rev-vdW-DF2, 1.0 μB in PBEsol and 1.7 μB in HSE06+D3(BJ)."]}, "run_times": ["r²SCAN+rVV10 scan of a sheet's lattice constant in the DFT code (3 atoms): 21 s on 8 vCPUs (AMD EPYC).", "r²SCAN+rVV10 relaxation of a clean slab (48 atoms): 189 s on 16 vCPUs (AMD EPYC).", "search for sites and paths on the learned potential PET-MAD-S v1.6.0 (49 atoms): 126 s on 8 vCPUs (AMD EPYC).", "r²SCAN+rVV10 single points that steer the search in the DFT code, 3 runs (49 atoms): 24 to 28 s each on one H100.", "search for sites and paths on the learned potential PET-OMat-S v1.0.0, corrected to the DFT points so far, 3 runs (49 atoms): 531 to 819 s each on 8 vCPUs (Intel Xeon).", "r²SCAN+rVV10 points that settle a minimum, and its search for lower states, in the DFT code, 2 runs (49 atoms): 40 to 66 s each on one H100.", "r²SCAN+rVV10 single point of a clean slab, with the search for lower states, in the DFT code (48 atoms): 529 s on 16 vCPUs (Intel Xeon).", "r²SCAN+rVV10 states of a free atom in the DFT code (1 atoms): 54 s on 8 vCPUs (AMD EPYC).", "r²SCAN+rVV10 single point of a clean slab, for its band edges, in the DFT code (48 atoms): 19 s on 32 vCPUs (Intel Xeon).", "rev-vdW-DF2 scan of a sheet's lattice constant in the DFT code (3 atoms): 20 s on 8 vCPUs (AMD EPYC).", "rev-vdW-DF2 relaxation of a clean slab, 2 runs (48 atoms): 35 to 145 s each on 16 vCPUs (Intel Xeon, Intel Xeon Platinum 8488C).", "rev-vdW-DF2 single point of a clean slab, with the search for lower states, in the DFT code (48 atoms): 95 s on 16 vCPUs (Intel Xeon).", "rev-vdW-DF2 states of a free atom in the DFT code (1 atoms): 72 s on 8 vCPUs (AMD EPYC).", "rev-vdW-DF2 points that settle a minimum, and its search for lower states, in the DFT code (49 atoms): 55 s on one H100.", "PBEsol scan of a sheet's lattice constant in the DFT code (3 atoms): 13 s on 8 vCPUs (AMD EPYC).", "PBEsol relaxation of a clean slab, 2 runs (48 atoms): 21 to 378 s each on 16 vCPUs (AMD EPYC, Intel Xeon).", "PBEsol single point of a clean slab, with the search for lower states, in the DFT code (48 atoms): 104 s on 16 vCPUs (Intel Xeon).", "PBEsol states of a free atom in the DFT code (1 atoms): 24 s on 8 vCPUs (AMD EPYC).", "PBEsol points that settle a minimum, and its search for lower states, in the DFT code (49 atoms): 28 s on one H100.", "HSE06+D3(BJ) single point of a clean slab, with the search for lower states, in the DFT code (48 atoms): 36 s on one H100.", "HSE06+D3(BJ) states of a free atom in the DFT code (1 atoms): 34 s on 8 vCPUs (AMD EPYC).", "HSE06+D3(BJ) single point of a clean slab, for its band edges, in the DFT code (48 atoms): 9 s on one H100.", "HSE06+D3(BJ) single points, with the search for lower states, in the DFT code (49 atoms): 58 s on one H100."]}